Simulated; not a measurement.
{"formula": "Sr2MnSn2O8", "space_group": "C2/m", "property": "electric field gradients and quadrupole couplings", "method": {"name": "r²SCAN+U (U = 1.7 eV on Mn)", "program": "dft", "known_error": "In our tests on 74 crystals, none a known magnet or with a U, 83 quadrupole couplings lay typically 10% from the measured ones, but small ones can be far off, and in four salts with nearly degenerate d orbitals Fe's Mössbauer splittings were mostly 1.6 to 3 times too large."}, "notes": ["The gradients are for atoms at rest. Vzz is the tensor's principal value of largest size. A coupling is the size of eQVzz/h, for the isotope's tabulated quadrupole moment Q (Stone, IAEA, INDC(NDS)-0833, 2021). A site's number counts its element's sites in the structure's order.", "Spin–orbit coupling is left out, which can move the gradients at and beside Sn. In our tests it moved some heavy elements' by next to nothing, and Bi's in Bi₂Se₃ by over half.", "The gradients are those of the magnetic state, whose order, uneven filling of the orbitals or slight distortion can give a site a gradient or an asymmetry that the structure's symmetry forbids. Where it makes a site's atoms differ, the largest is given. An NQR line leaves out the hyperfine field of that order, which would split it.", "The remaining notes are on the crystal's structure and ground state.", "In our tests on oxides, the gap in r²SCAN with a U missed measured ones by 0.5 eV on average, and was about as often too wide as too narrow.", "r²SCAN+U can choose the wrong magnetic order, or give one to a crystal that really has none."], "caution": "Some of these results are doubtful; see the notes after them.", "values": {"sites": {"Sr": {"Vzz_1e21_V_per_m2": -6.69, "asymmetry": 0.04, "isotope": "87Sr", "quadrupole_coupling_size_MHz": 49.3, "highest_NQR_line_MHz": 8.22}, "Mn": {"Vzz_1e21_V_per_m2": 2.61, "asymmetry": 0.41, "Vzz_axis": "at 84° to its shortest bond (to O)", "isotope": "55Mn", "quadrupole_coupling_size_MHz": 20.8, "highest_NQR_line_MHz": 6.06}, "Sn": {"Vzz_1e21_V_per_m2": 10.3, "asymmetry": 0.53}, "O1": {"Vzz_1e21_V_per_m2": -5.37, "asymmetry": 0.23, "isotope": "17O", "quadrupole_coupling_size_MHz": 3.32, "highest_NQR_line_MHz": 0.986}, "O2": {"Vzz_1e21_V_per_m2": 7.12, "asymmetry": 0.84, "isotope": "17O", "quadrupole_coupling_size_MHz": 4.41, "highest_NQR_line_MHz": 1.2}, "O3": {"Vzz_1e21_V_per_m2": -7.4, "asymmetry": 0.68, "isotope": "17O", "quadrupole_coupling_size_MHz": 4.58, "highest_NQR_line_MHz": 1.28}}}, "structure": {"cell": {"a": 11.774, "b": 6.432, "c": 5.103, "beta": 109.74}, "sites": [["Sr", "4i", 0.2796, 0, 0.8483], ["Mn", "2a", 0, 0, 0], ["Sn", "4h", 0, 0.2589, 0.5], ["O", "4i", 0.094, 0, 0.3918], ["O", "4i", 0.3873, 0, 0.5127], ["O", "8j", 0.0976, 0.2068, 0.9085]], "relaxed_in": "r²SCAN+U (U = 1.7 eV on Mn)", "starting_structure": "a calculated one from the Open Quantum Materials Database"}, "ground_state": {"method": "r²SCAN+U", "program": "dft", "energy_above_hull_meV_per_atom": 26, "magnetic_order": "antiferromagnetic"}, "notes_on_the_results": {"notes": ["By Löwdin's projections, Mn's d orbitals hold 4.94 electrons, and dxy + dx²−y² − (dxz + dyz)/2 − dz² is +0.06, with z along the axis of Vzz. These counts move charge from anions to cations, so they compare only between sites with like neighbours, and to about 0.03 electron. A positive imbalance makes Vzz more positive, but uneven p orbitals, which aren't counted, often outweigh it.", "Where the asymmetry is near 1, Vzz's sign and axis say little."]}, "run_times": {"this_property": ["r²SCAN+U single point with electric field gradients (26 atoms, 112 k-points, spin-polarised): 33 s on 16 vCPUs (AMD EPYC).", "r²SCAN+U single point (26 atoms, 112 k-points, spin-polarised): 44 s on 16 vCPUs (AMD EPYC).", "Together these used 21 vCPU-minutes."]}}